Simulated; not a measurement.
{"formula": "Ni5IrZn4", "space_group": "P4/mmm", "property": "relaxed structure and formation energy", "method": {"name": "r²SCAN", "program": "dft", "known_error": "On magnetic metals in our tests, it missed measured formation enthalpies by 0.08 eV per atom and volumes by 2% on average. Its competing phases and elements may have used any of our builds. Put on one zero, their energies agreed within 0.13 meV per atom in nine of ten, but about one magnetic run in fifty ended in another state."}, "notes": ["A learned potential took the relaxation's first steps, and DFT finished it. No distortion of lower symmetry was looked for, except any that an order of spins or orbitals brings, so the crystal may be unstable against one.", "The values with spin–orbit coupling rest on a further run, with no atom moved and the spins started along c. All the others leave it out.", "The hull is built from a list of measured and predicted phases of these elements, in the same method. Most of those were relaxed by a learned potential and then loosely by DFT, which in a few left the potential's cell as it was.", "In our tests the cohesive energies of 22 transition metals missed by 0.4 eV per atom on average, and a compound carries its elements' errors in proportion.", "The states at the Fermi level are averaged over about 0.1 eV.", "A label such as Ni1 counts that element's sites, in the structure's order.", "The formation energy is relative to ferromagnetic fcc Ni, fcc Ir and hcp Zn.", "Our list of phases has no other structure of this formula, so none was compared.", "The magnetic orders were compared without spin–orbit coupling, which is strong on Ir, and can change which is lowest."], "caution": "Some of these results are doubtful; see the notes after them.", "values": {"formation_energy_eV_per_atom": -0.184, "energy_above_hull_meV_per_atom": 24, "cohesive_energy_eV_per_atom": 3.81, "band_gap_eV": 0.0, "states_at_fermi_level_per_eV_per_atom": 0.54, "unenhanced_sommerfeld_coefficient_mJ_per_K2_per_mol_of_atoms": 1.27, "density_g_per_cm3": 10.52, "volume_Å3_per_atom": 11.79, "magnetic_order": "ferromagnetic", "kind_of_order_is_decided_in_this_method": false, "net_moment_μB_per_formula_unit": 1.66, "formation_energy_with_spin_orbit_eV_per_atom": -0.188, "band_gap_with_spin_orbit_eV": 0.0, "states_at_fermi_level_with_spin_orbit_per_eV_per_atom": 0.59, "dimensions_of_bonding": 3, "is_polar": false, "nearest_neighbours_Å": {"Ni–Zn": 2.49, "Ni–Ir": 2.58}, "neighbours": {"Ni1": "8 Zn at 2.49 Å and 4 Ni at 2.66 Å [cuboctahedron]", "Ni2": "8 Zn at 2.49 Å and 4 Ni at 2.66 Å [cuboctahedron]", "Ni3": "4 Zn at 2.53 Å, 4 Ir at 2.58 Å and 4 Ni at 2.66 Å [cuboctahedron]", "Ir": "8 Ni at 2.58 Å and 4 Ir at 2.66 Å [cuboctahedron]", "Zn1": "8 Ni at 2.49 Å and 4 Zn at 2.66 Å [cuboctahedron]", "Zn2": "8 Ni (4 at 2.49 and 4 at 2.53 Å) and 4 Zn at 2.66 Å [cuboctahedron]"}, "shortest_distances_of_other_pairs_Å": {"Ir–Zn": 3.44}, "lowest_mixture_of_other_formulas": [{"formula": "NiZn", "space_group": "P4/mmm", "share_of_atoms": 0.8, "formation_energy_eV_per_atom": -0.254, "structure_is_from": "the Materials Project"}, {"formula": "NiIr", "space_group": "I4_1/amd", "share_of_atoms": 0.2, "formation_energy_eV_per_atom": -0.021, "structure_is_from": "Alexandria"}], "energy_above_that_mixture_meV_per_atom": 24}, "structure": {"cell": {"a": 2.664, "c": 16.615}, "sites": [["Ni", "1a", 0, 0, 0], ["Ni", "2g", 0, 0, 0.1953], ["Ni", "2g", 0, 0, 0.3943], ["Ir", "1d", 0.5, 0.5, 0.5], ["Zn", "2h", 0.5, 0.5, 0.0976], ["Zn", "2h", 0.5, 0.5, 0.293]], "relaxed_in": "r²SCAN", "before_relaxation": {"source": "a calculated one from the Alexandria database", "space_group": "P4/mmm", "cell": {"a": 2.683, "c": 17.005}, "sites": [["Ni", "1a", 0, 0, 0], ["Ni", "2g", 0, 0, 0.1965], ["Ni", "2g", 0, 0, 0.396], ["Ir", "1d", 0.5, 0.5, 0.5], ["Zn", "2h", 0.5, 0.5, 0.0982], ["Zn", "2h", 0.5, 0.5, 0.2951]]}}, "notes_on_the_results": {"notes": ["The magnetic order is undecided, since the lowest states are too close to rank with confidence. DFT often gives a metal weak moments that the real one lacks, so this one's may not be real."]}, "run_times": {"relaxation_and_ground_state": ["The learned potential PET-OMat, first guess at the structure, which DFT may not use (10 atoms): 6 s on 4 vCPUs (Intel Xeon).", "r²SCAN single point, 9 runs (10 atoms): from 12 s (507 k-points, light settings) to 60 s (784 k-points, spin-polarised) on 4 vCPUs, summing to 4.3 min.", "r²SCAN single point, 7 runs (20 atoms, spin-polarised): from 13 s (196 k-points, light settings) to 30 s (392 k-points) on 16 vCPUs (AMD EPYC), summing to 2.4 min.", "r²SCAN relaxation (10 atoms, 392 k-points, spin-polarised, 6 steps): 18 s on 16 vCPUs (AMD EPYC).", "r²SCAN single point, 5 runs (spin-polarised, light settings): from 72 s (20 atoms, 200 k-points) to 3.1 min (40 atoms, 128 k-points) on 16 vCPUs (AMD EPYC), summing to 8.8 min.", "r²SCAN single point with band energies (10 atoms, 784 k-points, bands at 198 k-points, spin-polarised): 27 s on 16 vCPUs (AMD EPYC).", "r²SCAN single point with density of states (10 atoms, 162 k-points, 1,296-point k-mesh for the density of states, spin-polarised): 14 s on 16 vCPUs (AMD EPYC).", "r²SCAN+SOC single point with density of states (10 atoms, 162 k-points, 1,296-point k-mesh for the density of states): 42 s on 16 vCPUs (AMD EPYC).", "Together these used 3.7 vCPU-hours."]}}